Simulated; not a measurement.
{"material": "amorphous Hf₅₅Nb₄₅ oxide", "family": "amorphous high-κ oxides", "design": {"base": "Hf", "second": "Nb", "second_percent": 45, "third": null, "third_percent": 0, "fourth": null, "fourth_percent": 0, "nitrogen": 0}, "nominal_atomic_percent": {"Hf": 17.05, "Nb": 13.95, "O": 68.99}, "method": "One cell of this glass, which learned potentials quenched from the melt and DFT then relaxed. One cell's values scatter about the glass's. Springs kept the hot anions from pairing. So fast a quench leaves more disorder than a real glass has, and the composition may really crystallise or unmix. VASP then calculated the cells in r²SCAN+rVV10 at one k-point, without spin. A cell counts as relaxed if no force is over 0.15 eV/Å. A learned potential proposes how the ions follow a strain or a field, and directions in which it slides are pinned. That can leave one cell's modulus a fifth too high. The moduli are Voigt's averages, an upper bound. Neighbours are counted within 1.32 times the cation's usual distance to its three nearest anions, and their means are over the cations. The mean bond length averages each kind of bond's median. The formation energy is from the elements' crystals and molecules, whose runs had their own cutoff and k-meshes, with no correction. The electrons' responses are plain r²SCAN's. The spectrum is of independent electrons on a finer mesh, with the empty bands raised by HSE06's shift. Tauc's line is fitted where α is 30,000 to 200,000 per cm, and no gap is given where it ends well below the cells' lowest transitions. The index is at 633 nm, from ε∞ in a finite field, with that spectrum's dispersion.", "check_against_measurements": {"summary": "Against measurements on dense films and bulk glasses of oxides and oxynitrides, this method's mean error, and its root-mean-square error in a change, were: density 1% low and 5% (45 cases); Young's modulus 18% low and 21% (29 cases); index 1% high and 3% (34 cases); dielectric constant κ 3% low and 37% (76 cases); Tauc gap 13% low and 23% (31 cases, and 1 with no value). Over amorphous materials of all sorts, they were 1% high and 2% for 50 bond lengths, and 1% high and 13% for 53 coordination numbers. No formation energy or thermal conductivity was compared.", "properties": {"density": {"bar": "met", "least_change_taken_as_resolved": "12%"}, "Young's modulus": {"bar": "missed, with an error in a change of 21% (23% among films), against a bar of 11% and 64% for predicting no change", "least_change_taken_as_resolved": "26%"}, "refractive index": {"bar": "missed, with an error in a change of 4.1% among films, against a bar of 3.5% and 19% for predicting no change", "least_change_taken_as_resolved": "7%"}, "dielectric constant κ": {"bar": "missed, with an error in a change of 37% (45% among films), against a bar of 15% and 90% for predicting no change", "least_change_taken_as_resolved": "57%"}, "Tauc gap": {"bar": "missed, with an error in a change of 23%, against a bar of 9% and 39% for predicting no change", "least_change_taken_as_resolved": "26%"}, "mean bond length": {"bar": "missed, with an error in a change of 2.7% among films, against a bar of 2% and 22% for predicting no change", "least_change_taken_as_resolved": "4%"}, "mean coordination number": {"bar": "missed, with an error in a change of 13% (15% among films), against a bar of 10% and 69% for predicting no change", "least_change_taken_as_resolved": "17%"}}}, "atoms_in_the_cell": {"Hf": 17, "Nb": 14, "O": 69}, "density_g_per_cm3": 6.986, "youngs_modulus_gpa": 111.43, "mean_coordination": 6.226, "mean_bond_length_angstrom": 2.056, "formation_energy_ev_per_atom": -3.315, "bulk_modulus_gpa": 92.199, "shear_modulus_gpa": 42.905, "failures": [], "structure_from_the_learned_potential": {"cubic_cell_side_angstrom": 10.924, "positions_angstrom": {"Hf": [[9.269, 6.906, 8.299], [2.598, 0.359, 0.233], [9.684, 9.204, 5.91], [7.267, 0.286, 4.233], [0.319, 5.744, 5.412], [2.168, 2.997, 5.372], [8.145, 4.304, 0.211], [5.255, 2.75, 1.717], [6.396, 5.097, 8.46], [10.41, 1.387, 10.426], [3.239, 0.377, 3.559], [3.388, 8.141, 1.089], [8.192, 4.824, 5.711], [6.233, 7.931, 6.968], [5.418, 3.408, 5.174], [7.798, 10.828, 8.027], [3.397, 5.34, 7.656]], "Nb": [[7.656, 0.705, 0.954], [8.286, 8.277, 2.262], [0.395, 4.307, 8.39], [0.431, 8.462, 3.14], [1.255, 8.007, 9.396], [10.817, 1.079, 2.809], [4.892, 8.668, 4.232], [2.388, 8.549, 6.274], [6.463, 8.698, 10.067], [3.233, 5.093, 10.888], [1.129, 0.429, 7.469], [5.244, 2.225, 9.328], [5.644, 5.86, 2.884], [0.168, 4.749, 2.428]], "O": [[3.728, 4.195, 5.948], [9.637, 5.131, 1.298], [2.27, 6.872, 10.693], [9.311, 0.725, 3.784], [7.396, 6.764, 2.898], [9.356, 0.671, 8.924], [0.789, 10.26, 2.669], [1.015, 1.323, 0.945], [7.54, 7.924, 0.504], [2.554, 7.247, 7.995], [4.627, 3.603, 8.207], [2.06, 9.322, 10.569], [9.209, 8.764, 4.002], [10.263, 7.251, 6.492], [1.202, 9.202, 7.803], [5.165, 6.198, 7.161], [9.727, 4.679, 4.515], [10.045, 8.206, 1.674], [3.671, 1.535, 1.941], [0.65, 8.948, 5.041], [8.549, 8.801, 7.639], [7.482, 10.052, 2.282], [0.208, 6.076, 8.964], [1.339, 4.295, 4.16], [10.545, 2.917, 2.506], [8.579, 2.356, 0.272], [4.762, 8.685, 10.584], [6.137, 9.52, 8.24], [6.882, 1.589, 2.479], [5.092, 8.097, 2.418], [4.181, 6.034, 1.41], [7.398, 10.388, 10.34], [3.08, 9.329, 4.351], [1.953, 7.794, 2.408], [8.361, 5.367, 9.402], [4.828, 6.602, 4.35], [0.095, 6.486, 3.486], [2.532, 10.781, 6.448], [1.144, 0.618, 9.409], [9.587, 0.341, 1.117], [3.329, 10.084, 1.723], [6.735, 4.803, 4.372], [3.844, 1.959, 4.752], [6.044, 1.527, 0.175], [6.579, 3.656, 9.841], [8.05, 10.678, 6.029], [3.81, 1.065, 9.737], [4.144, 3.446, 0.156], [10.556, 10.91, 6.519], [6.815, 7.197, 8.944], [6.832, 3.874, 6.843], [1.422, 1.43, 4.046], [1.585, 4.71, 1.257], [4.489, 5.672, 9.574], [10.346, 8.224, 9.552], [4.339, 8.516, 6.287], [5.242, 10.599, 3.909], [7.743, 6.421, 6.796], [1.172, 2.328, 7.085], [2.086, 6.936, 5.483], [4.771, 4.017, 3.231], [6.608, 8.666, 5.093], [2.208, 4.464, 9.222], [10.596, 3.261, 9.725], [6.363, 1.294, 8.212], [1.524, 4.755, 6.771], [6.626, 1.878, 5.069], [9.888, 4.741, 7.128], [6.593, 4.492, 1.462]]}}, "structure_relaxed_by_dft": {"cubic_cell_side_angstrom": 10.894, "positions_angstrom": {"Hf": [[9.232, 6.91, 8.283], [2.583, 0.36, 0.248], [9.659, 9.185, 5.888], [7.207, 0.222, 4.236], [0.32, 5.74, 5.409], [2.151, 2.989, 5.375], [8.124, 4.281, 0.196], [5.217, 2.714, 1.731], [6.376, 5.085, 8.437], [10.385, 1.389, 10.413], [3.155, 0.363, 3.547], [3.412, 8.114, 1.062], [8.175, 4.773, 5.683], [6.231, 7.912, 6.917], [5.389, 3.371, 5.166], [7.792, 10.818, 8.011], [3.389, 5.328, 7.631]], "Nb": [[7.625, 0.693, 0.971], [8.291, 8.239, 2.241], [0.387, 4.267, 8.358], [0.474, 8.467, 3.117], [1.25, 7.982, 9.381], [10.766, 1.091, 2.803], [4.862, 8.65, 4.195], [2.377, 8.532, 6.264], [6.477, 8.673, 10.015], [3.201, 5.054, 10.87], [1.106, 0.434, 7.476], [5.213, 2.215, 9.308], [5.638, 5.827, 2.87], [0.138, 4.767, 2.449]], "O": [[3.716, 4.193, 5.932], [9.601, 5.146, 1.296], [2.263, 6.836, 10.656], [9.255, 0.692, 3.764], [7.392, 6.728, 2.876], [9.38, 0.679, 8.876], [0.918, 10.291, 2.722], [1.002, 1.345, 0.964], [7.568, 7.888, 0.478], [2.55, 7.244, 7.98], [4.577, 3.58, 8.183], [2.063, 9.292, 10.546], [9.179, 8.732, 3.984], [10.238, 7.238, 6.489], [1.189, 9.192, 7.786], [5.151, 6.197, 7.15], [9.675, 4.762, 4.414], [10.076, 8.228, 1.659], [3.612, 1.526, 1.933], [0.654, 8.93, 5.047], [8.529, 8.792, 7.626], [7.446, 9.991, 2.259], [0.197, 6.057, 8.898], [1.3, 4.281, 4.172], [10.482, 2.92, 2.529], [8.549, 2.335, 0.298], [4.769, 8.643, 10.522], [6.134, 9.493, 8.202], [6.839, 1.555, 2.491], [5.103, 8.057, 2.389], [4.183, 5.991, 1.404], [7.414, 10.364, 10.289], [3.048, 9.287, 4.346], [1.989, 7.78, 2.397], [8.342, 5.336, 9.354], [4.861, 6.601, 4.364], [0.144, 6.509, 3.484], [2.515, 10.797, 6.439], [1.156, 0.61, 9.42], [9.57, 0.321, 1.125], [3.356, 10.041, 1.71], [6.714, 4.757, 4.344], [3.814, 1.945, 4.738], [6.015, 1.497, 0.186], [6.558, 3.639, 9.822], [8.044, 10.656, 6.022], [3.801, 1.037, 9.709], [4.137, 3.416, 0.151], [10.528, 0.003, 6.489], [6.839, 7.174, 8.884], [6.781, 3.867, 6.826], [1.376, 1.472, 4.072], [1.579, 4.705, 1.282], [4.466, 5.645, 9.55], [10.308, 8.204, 9.545], [4.335, 8.509, 6.265], [5.176, 10.575, 3.871], [7.734, 6.401, 6.727], [1.156, 2.351, 7.12], [2.098, 6.913, 5.471], [4.735, 3.993, 3.227], [6.596, 8.713, 5.043], [2.175, 4.428, 9.209], [10.512, 3.273, 9.717], [6.36, 1.305, 8.194], [1.526, 4.763, 6.758], [6.599, 1.838, 5.057], [9.875, 4.676, 7.045], [6.583, 4.452, 1.469]]}}, "run_times": ["melt and quench on the learned potential PET-MAD-S 1.6, 6 runs (100 atoms): 3,947 to 4,728 s each on 4 vCPUs (Intel Xeon).", "r²SCAN+rVV10 relaxation in VASP, 6 runs (100 atoms): 287 to 508 s each on 16 vCPUs (AMD EPYC, Intel Xeon).", "r²SCAN response to a field in VASP, 4 runs (100 atoms): 1,247 to 2,788 s each on 16 vCPUs (AMD EPYC, Intel Xeon).", "r²SCAN+rVV10 force constants in VASP, 4 runs (100 atoms): 535 to 1,155 s each on 16 vCPUs (AMD EPYC, Intel Xeon).", "r²SCAN+rVV10 elastic constants in VASP, 6 runs (100 atoms): 1,023 to 1,636 s each on 16 vCPUs (AMD EPYC, Intel Xeon).", "HSE06 levels in VASP, 4 runs (100 atoms): 189 to 451 s each on 16 vCPUs (AMD EPYC, Intel Xeon).", "r²SCAN optical spectrum in VASP, 4 runs (100 atoms): 554 to 690 s each on 16 vCPUs (Intel Xeon).", "r²SCAN response to a field in VASP (again, by damped steps, as the Born charges had missed their sum rule) (100 atoms): 7,608 s on 16 vCPUs (AMD EPYC)."]}